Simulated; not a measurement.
{"formula": "Tb3ONSe2", "space_group": "C2/m", "property": "point defect", "of": {"defect": "C on O's site"}, "method": {"name": "HSE06 supercell at one k-point, with the atoms held where r²SCAN left them after a search in PBEsol, and corrected for its size", "program": "VASP 6.6.1, with our DFT code for the band gap and the permittivities, and pydefect 0.10.1 for the correction"}, "notes": ["Charges from +4 to −2 were calculated, in a supercell of 56 atoms whose images lie 9.7 Å apart. There, at one mean-value k-point, away from Γ, VASP relaxed 26 defect structures with PBEsol, and then, with r²SCAN, the best at each charge that the defect held. A relaxation stops, often at its first step in the second functional, once it is predicted to gain under 4 meV more in the first or 8 meV in the second, and that gain is counted. One that runs out of steps may have up to 50 meV left. The size correction (after Kumagai and Oba) uses a static permittivity of 13.0 to 16.6 by axis.", "A real Tb ion may take a hole itself, and turn tetravalent, so a state or level that has holes on other atoms may not be real.", "The remaining notes are on the crystal's structure and ground state.", "Tb is calculated as trivalent, with its 4f electrons held in the core, so their moment and levels are left out. Its PAW file is pslibrary's, regenerated with an added f projector that was set by agreement with VASP.", "Tb's filled 4f level can really lie above the anions' bands, and narrow the gap greatly.", "The gap in r²SCAN is usually too narrow, unless a real 4f level lies inside it."], "caution": "Some of these results are doubtful; see the notes after them.", "values": {"host_band_gap_eV": 2.94, "stable_charges": [4, -1, -2], "further_charges_may_be_stable": true, "transition_levels": [{"charges": "+4/-1", "above_valence_band_eV": 1.51, "below_conduction_band_eV": 1.43}, {"charges": "-1/-2", "above_valence_band_eV": 2.31, "below_conduction_band_eV": 0.63}]}, "structure": {"cell": {"a": 15.548, "b": 3.914, "c": 9.753, "beta": 98.17}, "sites": [["Tb", "4i", 0.0476, 0, 0.2586], ["Tb", "4i", 0.1943, 0, 0.675], ["Tb", "4i", 0.3926, 0, 0.0555], ["O", "4i", 0.4627, 0, 0.8623], ["N", "4i", 0.0952, 0, 0.811], ["Se", "4i", 0.2141, 0, 0.1497], ["Se", "4i", 0.3702, 0, 0.5289]], "relaxed_in": "r²SCAN", "starting_structure": "a calculated one from the Materials Project"}, "ground_state": {"method": "r²SCAN", "program": "our DFT code", "energy_above_hull_meV_per_atom": 2, "magnetic_order_without_4f_moments": "none"}, "notes_on_the_results": {"notes": ["VASP then ran HSE06 on eight of the defect's structures and on the perfect cell, with the atoms held. Those are the states that were stable in r²SCAN or might become so, and the hybrid hasn't tested any other charge. The valence-band top is the perfect cell's highest level, moved by r²SCAN's step from its k-point to the true top, and the gap of 2.9 eV is HSE06's by our DFT code. The 4f electrons of Tb are held in the core, so any band edge, level or trapping that they would bring is left out.", "As the Fermi level rises through the gap, the defect's charge goes from +4 to −1, then −2. (+4/−1) lies 1.51 eV above the valence-band top and 1.43 eV below the conduction-band bottom. It takes more than one electron at once (negative U), and there the charge +3 lies 0.28 eV higher, +2 lies 0.58 eV higher, +1 lies 0.28 eV higher and 0 lies 0.03 eV higher. (−1/−2) lies 2.31 eV above the valence-band top and 0.63 eV below the conduction-band bottom.", "Counting from the valence-band top, the study from r²SCAN's energies, in the same gap, has (+4/0) at 1.32 eV; (0/−1) at 1.47 eV; (−1/−2) at 2.32 eV.", "At a charge of −2, it has 4 Tb at 2.23 to 2.26 Å and 1 O at 2.90 Å, where O had 4 Tb at 2.28 to 2.31 Å and 1 O at 2.77 Å. At a charge of −1, with one unpaired electron and 79% of the atoms' spin on one C and one Tb, it has 4 Tb at 2.28 to 2.33 Å and 1 O at 2.91 Å, where O had 4 Tb at 2.28 to 2.31 Å and 1 O at 2.77 Å. At a charge of +4, it has 1 N at 1.30 Å, 1 O at 1.41 Å and 1 Tb at 2.44 Å, where O had 4 Tb at 2.28 to 2.31 Å and 1 O at 2.77 Å (of which 3 Tb are now 2.55 to 3.90 Å away), and lies 1.4 Å off the site, and one N atom has moved 0.9 Å towards the defect's site.", "No charge more positive than +4 was calculated, though it may reach one, so a level may be missing. Only the nearest neighbours are listed, so longer bonds may be left out.", "HSE06 often makes so wide a gap too narrow, by a few tenths of an eV or, in the widest, by over 2 eV, so levels may lie further from one edge or both than is given, and one just inside the true gap may be missed."], "on_the_method": {"known_error": "Only two deep acceptors' levels were checked, which were 0.06 and 0.13 eV deeper than measured."}}, "run_times": {"this_property": ["Our DFT code, r²SCAN single point (14 atoms, 36 k-points): 11 s on 4 vCPUs (AMD EPYC).", "Our DFT code, HSE06 single point with band energies (14 atoms, 36 k-points, bands at 2 k-points): 2.6 min on 16 vCPUs (AMD EPYC).", "Our DFT code, r²SCAN single point with band energies (14 atoms, 81 k-points, bands at 4 k-points): 24 s on 4 vCPUs (AMD EPYC).", "Our DFT code, r²SCAN DFPT Γ-point phonons, permittivity and Born charges with their ground state (14 atoms, 60 k-points, 768-point k-mesh for the field's response in a reduced basis): 24 min on 16 vCPUs (AMD EPYC).", "pydefect, finite-size charge corrections, 40 runs: 2 to 4 s each on 4 vCPUs, summing to 98 s.", "Its runs, timed or not, include those on the perfect crystal, and the semilocal search for the defect's structures."]}}